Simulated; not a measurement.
{"formula": "YZn2Ga", "space_group": "P6_3/mmc", "property": "optical response and colour of a metal", "method": {"name": "r²SCAN", "program": "dft", "known_error": "In our tests on 21 metals, its reflectance near 633 nm missed the measured one by 4 percentage points in the median, but by 19 to 28 in copper, TiN and AuAl₂, and in an earlier test by 38 in VN."}, "notes": ["The spectrum is that of independent particles, without local fields or spin–orbit coupling. The free electrons' damping isn't calculated, but taken as 0.1 eV. The transitions between bands are smeared by 0.1 eV, and their lifetimes, which would smooth peaks and dips, are left out.", "A reflectance is a flat surface's at normal incidence, and the colour is that of its mirror reflection in daylight. They and ε are means over polarisations. The film is free-standing and has that mean ε, and the sunlight is AM1.5G. The sphere is far smaller than the wavelength, and a value for a range is a mean over photon energy.", "The lowest plasmon is taken as the first energy at which ε₁ rises through zero with an ε₂ under 2, or under 5 if that zero is sharp. The strongest peak of energy loss can lie far higher. Over 8 eV ε₁ often grazes zero, so the plasmon can be many eV wide, and another zero could have counted. Its energy hasn't been tested against measurement."], "values": {"unscreened_plasma_energy_of_free_electrons_eV": 3.07, "least_unscreened_plasma_energy_over_polarisations_eV": 2.99, "polarisation_of_plasmon_and_onset": "none, as they are those of the mean ε", "lowest_plasmon_eV": 13.54, "interband_onset_eV": null, "reflectance_percent": {"450 nm": 62, "550 nm": 66, "633 nm": 64, "650 nm": 64}, "permittivity_at_633_nm": {"ε1": 4.4, "ε2": 44}, "interband_ε2": {"0.5 eV": 34, "0.75 eV": 30, "1 eV": 29, "1.25 eV": 26, "1.5 eV": 30, "2 eV": 42, "3 eV": 17, "5 eV": 6.3}, "colour_CIELAB": {"L*": 84, "a*": -1, "b*": 3, "C*": 4}, "sunlight_absorbed_by_an_opaque_piece_percent": 41, "daylight_through_a_10_nm_film_percent": 12, "width_of_hyperbolic_range_eV": 0.0, "absorption_of_a_small_sphere_in_water_um2_per_um3": {"400 to 700 nm": 11, "700 to 1350 nm": 3.1}, "mean_interband_ε2_from_800_to_2500_nm": 29}, "structure": {"cell": {"a": 4.295, "c": 9.262}, "sites": [["Y", "2c", "1/3", "2/3", 0.25], ["Zn", "4f", "1/3", "2/3", 0.5868], ["Ga", "2a", 0, 0, 0]], "relaxed_in": "r²SCAN", "starting_structure": "a calculated one from the Alexandria database"}, "ground_state": {"method": "r²SCAN", "program": "dft", "energy_above_hull_meV_per_atom": 108, "magnetic_order": "none"}, "notes_on_the_results": {"notes": ["The free electrons' plasma energy is 3.07 eV (3.0 across c and 3.2 along c). The mean ε₁ first rises through zero at 0.49 eV, but with an ε₂ of 42 that is too damped to count as a plasmon. The lowest zero that is sharp, or has little loss, is the plasmon at 13.54 eV.", "Up to 8 eV, the mean ε₂ of the transitions between bands has a local peak of 44 at 1.9 eV. It is already over 1 at 0.3 eV, the lowest energy that is looked at, so no onset is given. A clear window, in which it stays under 1 just above the plasmon, is looked for only where the plasmon lies under 5 eV.", "At 633 nm, by axis, ε is 8.9 + 45i across c and −4.7 + 42i along c. Depending on the polarisation, it reflects 63% across c and 67% along c, a contrast of 3 points by the unrounded values.", "The absorption of a small sphere of it in water has no strong, clear peak between 0.5 and 5 eV, but rises to 86 μm² per μm³ by 5 eV. The sphere's plasmon needs ε₁ near −3.5 and a small ε₂.", "From 1.91 eV to 2.08 eV, ε₁ is negative for one polarisation and positive for another, and that is the widest of several such stretches. But to count as hyperbolic it has to be larger in size than ε₂ in both, and no such range is 0.05 eV wide. Within that stretch it comes nearest at 1.99 eV, where ε is 6.4 + 45i across c and −6.0 + 40i along c."]}, "run_times": {"this_property": ["r²SCAN single point with independent-particle optics (8 atoms, 500 k-points, 104 bands, k·p interpolation between the k-points): 96 s on 4 vCPUs (Intel Xeon)."]}}